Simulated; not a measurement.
{"formula": "La3PtO7", "space_group": "Cmcm", "property": "electronic permittivity and Born charges", "method": {"name": "HSE06 perturbation theory, with the ions held, on the structure from r²SCAN, in its magnetic order", "program": "dft", "known_error": "In our tests of HSE06 on 15 magnetic insulators, beside four in which it gave no value or didn't finish, the electronic permittivity was typically 6% from the measured one, and no crystal's mean error was much over 10%, except in two compounds of Eu, whose values were 20 and 51% too high, but no tested crystal had a moment on a 4d or 5d metal."}, "notes": ["HSE06, or a U, can also open a gap in a crystal that is really a metal, and an insulator's response then doesn't apply to it.", "The indices and the reflectance, at normal incidence, hold well below the gap and above the vibrations, and the polarisability is by Clausius and Mossotti's relation. A single permittivity is a mean over directions, and the single index and the reflectance follow from the mean electronic permittivity. The principal indices are listed lowest first, and the birefringence is their spread.", "Tensors have x along a and y in the plane of a and b, and a Born tensor is that of the atom at its site's listed position, with a row for each direction of the field. An element's sites are numbered in the structure's order.", "The structure's stability wasn't tested in HSE06.", "The remaining notes are on the crystal's structure and ground state.", "Without a U, r²SCAN can turn an insulating oxide or halide with moments into a metal.", "The magnetic orders were compared without spin–orbit coupling, which is strong on Pt, and can change which is lowest.", "r²SCAN can give a metal moments that are too large, or that the real one lacks, and can choose the wrong order."], "caution": "Some of these results are doubtful; see the notes after them.", "structure": {"cell": {"a": 11.251, "b": 7.487, "c": 7.594}, "sites": [["La", "4a", 0, 0, 0], ["La", "8g", 0.2216, 0.3144, 0.25], ["Pt", "4b", 0, 0.5, 0], ["O", "4c", 0, 0.4078, 0.25], ["O", "8g", 0.1305, 0.0314, 0.25], ["O", "16h", 0.1253, 0.3164, 0.5422]], "relaxed_in": "r²SCAN", "starting_structure": "a calculated one from the Alexandria database"}, "values": {"electronic_permittivity": 6.01, "refractive_index": 2.45, "principal_refractive_indices": [2.336, 2.498, 2.517], "birefringence": 0.181, "reflectance_below_the_gap": 0.177, "electronic_polarisability_Å3_per_formula_unit": 23.9, "electronic_permittivity_tensor": [[6.24, 0, 0], [0, 6.34, 0], [0, 0, 5.46]], "born_charges_e": [{"site": "La1", "mean": 4.27, "tensor": [[3.12, 0, 0], [0, 4.96, -0.6], [0, 0.55, 4.72]]}, {"site": "La2", "mean": 4.61, "tensor": [[5.84, -0.31, 0], [-1.01, 4.21, 0], [0, 0, 3.78]]}, {"site": "Pt", "mean": 5.24, "tensor": [[6.06, 0, 0], [0, 6.03, 0.66], [0, -1.02, 3.63]]}, {"site": "O1", "mean": -1.94, "tensor": [[-1.43, 0, 0], [0, -0.53, 0], [0, 0, -3.87]]}, {"site": "O2", "mean": -3.0, "tensor": [[-3.13, -0.05, 0], [0.24, -3.26, 0], [0, 0, -2.61]]}, {"site": "O3", "mean": -2.7, "tensor": [[-3.29, 1.13, 0], [1.2, -3.09, 0.09], [-0.26, 0.3, -1.71]]}]}, "ground_state": {"method": "r²SCAN", "program": "dft", "energy_above_hull_meV_per_atom": 27, "magnetic_order": "ferromagnetic"}, "notes_on_the_results": {"notes": ["Those differ slightly, which adds to the error of any difference between the runs, and can by itself fail a check.", "The field's first k-mesh was too coarse, so HSE06's response is from a finer one.", "The crystal has no gap in r²SCAN, and a separate run found one of 0.55 eV in HSE06. That gap is without spin–orbit coupling, which could narrow or close it.", "Where the gap without exact exchange is narrow or closed, as it is here, HSE06's electronic permittivity can be far off.", "The remaining notes are on the crystal's structure and ground state.", "The ground state's Fermi level lies about 0.4 eV below a gap of about 1.2 eV, with 2 holes between them for every 22 atoms.", "Spin–orbit coupling takes the ground state's largest spin moment from 0.30 to 0.16 μB."]}, "run_times": {"this_property": ["HSE06 single point (22 atoms, 36 k-points, spin-polarised): 65 s on 16 vCPUs (AMD EPYC).", "HSE06 DFPT permittivity and Born charges with their ground state (22 atoms, 36 k-points, spin-polarised): 50 min on 32 vCPUs (AMD EPYC).", "PBEsol+U single point, 12 runs (22 atoms, spin-polarised): from 9 s (16 k-points, light settings) to 34 s (36 k-points) on 4 vCPUs (AMD EPYC), summing to 3.9 min.", "PBEsol+U single point (22 atoms, 300 k-points, spin-polarised): 25 s on 16 vCPUs (AMD EPYC).", "PBEsol+U search for the lowest filling of the orbitals, 2 runs (22 atoms, 8 k-points, spin-polarised, light settings): 13 to 18 s each on 4 vCPUs (AMD EPYC).", "PBEsol+U single point with band energies, 2 runs (22 atoms, 300 k-points, spin-polarised): 34 s (bands at 49 k-points) and 59 s (bands at 140 k-points) on 16 vCPUs (AMD EPYC).", "HSE06 DFPT permittivity and Born charges with their ground state (22 atoms, 90 k-points, further k-points of its own for the field's response, spin-polarised): 25 min on 32 vCPUs (AMD EPYC).", "Together these used 41 vCPU-hours."]}}